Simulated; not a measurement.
{"material": "amorphous Al₀.₈Ge₀.₂O₁.₁₆N₀.₂₉ on GaN", "family": "amorphous insulators on GaN and silicon carbide", "design": {"channel": "GaN", "host": "Al", "guest": "Ge", "share": 0.2, "nitrogen": 0.2}, "what": "one cell of amorphous Al₀.₈Ge₀.₂O₁.₁₆N₀.₂₉", "formula": "Al41Ge10N15O59", "method": "Quenched from the melt with the learned potential PET-MAD, which also gave the vibrations, and relaxed with its cell in r²SCAN (our DFT code). The gap with vibrations is from one snapshot, so its difference from the gap at rest is noisy. A gap is at Γ. It passes over one filled level for every 20 anions, and up to as many empty ones that are spread over fewer than ten atoms. The optical permittivity is from r²SCAN in VASP.", "check_against_measurements": {"summary": "Barriers for holes were compared with 18 photoemission values from three groups, mostly of simple oxides on GaN. A change of insulator within one group's values was 0.63 eV off, against 1.03 eV for predicting no change, but among the metal oxides alone it was hardly better than predicting no change. Barriers for electrons failed the same check (1.6 eV off, no better than no change), and oxynitrides, the interface's own dipole and the other properties are unchecked.", "properties": {"barrier for holes": {"bar": "missed, with an error in a change of 0.63 eV, where 0.5 was allowed and predicting no change gives 1.03", "least_change_taken_as_resolved": "0.65 eV"}}, "failed": {"barrier for electrons": "an error in a change of 1.63 eV, against a bar of 0.50 and 1.60 for predicting no change"}}, "known_limit": "Against 12 measured cases on GaN and SiC, ten of this method's conduction edges were within about 0.8 eV, as often high as low. MgO's was about 3 eV too low, and that of an oxide of Al and Ti 1.5 eV too high. So a change in the barrier for electrons between insulators was no better than predicting none.", "caveats": ["By our own rule, a cell is partly crystallised if its cations' strongest Bragg peak is over half a perfect crystal's. Glassy ones have 0.15 to 0.4 of it, and some lie between.", "The hybrid's gaps of these glasses can miss those of real films by about 2 eV either way. Silica's is 9.9 eV against a measured 8.9 (Afanas'ev and Stesmans, 2000), and MgO's barriers on GaN are 2.3 eV for holes and 0.1 for electrons, against a measured 1.2 and 2.8 (Supardan and colleagues, 2019)."], "quench_ps": 14.4, "partly_crystallised": false, "gap_ev": {"r2scan": 3.371, "hse06": 4.31, "dielectric_dependent_pbe0": 5.737, "dielectric_dependent_pbe0_with_vibrations": 5.627}, "cations": {"Al": {"anions_around": 4.415, "median_bond_angstrom": 1.827}, "Ge": {"anions_around": 4.3, "median_bond_angstrom": 1.837}}, "largest_force_left_ev_angstrom": 0.021, "structure_from_learned_potential": {"lattice_angstrom": [[11.452, 0.0, 0.0], [0.0, 11.452, 0.0], [0.0, 0.0, 11.452]], "sites_fractional": [["O", 0.2613, 0.3201, 0.966], ["O", 0.2448, 0.4429, 0.7691], ["O", 0.9298, 0.3015, 0.9827], ["O", 0.2525, 0.7552, 0.5083], ["Al", 0.5428, 0.3121, 0.6293], ["Ge", 0.2382, 0.2696, 0.2675], ["Al", 0.7508, 0.2185, 0.2829], ["Al", 0.6066, 0.6817, 0.0884], ["O", 0.5588, 0.2325, 0.4934], ["O", 0.8696, 0.9185, 0.4951], ["Al", 0.1724, 0.4822, 0.4416], ["Ge", 0.284, 0.7766, 0.8278], ["Ge", 0.7512, 0.2135, 0.7685], ["O", 0.268, 0.5434, 0.0905], ["O", 0.9918, 0.0054, 0.3446], ["O", 0.2524, 0.9596, 0.2837], ["O", 0.693, 0.553, 0.4399], ["Al", 0.8725, 0.9584, 0.8488], ["Al", 0.8267, 0.8214, 0.6088], ["Al", 0.3468, 0.3441, 0.837], ["O", 0.0653, 0.099, 0.1379], ["Al", 0.2618, 0.5534, 0.2412], ["Al", 0.5586, 0.282, 0.8908], ["Al", 0.9047, 0.0643, 0.4577], ["N", 0.193, 0.0735, 0.9122], ["Al", 0.5684, 0.8345, 0.4935], ["Al", 0.7211, 0.4939, 0.7746], ["Al", 0.0873, 0.0093, 0.0099], ["N", 0.3274, 0.8073, 0.9755], ["O", 0.1374, 0.5745, 0.3193], ["O", 0.1676, 0.3505, 0.5346], ["N", 0.1456, 0.6978, 0.8193], ["O", 0.8882, 0.8874, 0.187], ["Al", 0.9429, 0.5585, 0.6232], ["O", 0.768, 0.1174, 0.3997], ["Ge", 0.1337, 0.1904, 0.5187], ["O", 0.6032, 0.9749, 0.5441], ["O", 0.7077, 0.7156, 0.9776], ["Al", 0.3645, 0.6962, 0.0858], ["Ge", 0.4589, 0.8953, 0.0019], ["O", 0.0219, 0.948, 0.7749], ["N", 0.9117, 0.5028, 0.3045], ["O", 0.1148, 0.3373, 0.1567], ["Al", 0.3609, 0.6658, 0.591], ["Al", 0.846, 0.6512, 0.9515], ["Al", 0.1796, 0.4213, 0.0412], ["Al", 0.1367, 0.5415, 0.8154], ["O", 0.5546, 0.8795, 0.8833], ["Al", 0.7761, 0.295, 0.034], ["O", 0.6465, 0.824, 0.3509], ["O", 0.4852, 0.6146, 0.0038], ["O", 0.3949, 0.3233, 0.6676], ["O", 0.6304, 0.2191, 0.0166], ["O", 0.2008, 0.1189, 0.6363], ["O", 0.4963, 0.4184, 0.3209], ["O", 0.067, 0.7838, 0.3825], ["N", 0.3725, 0.6615, 0.7561], ["O", 0.6028, 0.2108, 0.2372], ["Al", 0.7207, 0.6939, 0.3654], ["O", 0.5102, 0.0207, 0.2615], ["Al", 0.5066, 0.2697, 0.3487], ["Al", 0.3095, 0.1585, 0.9846], ["Al", 0.8207, 0.4513, 0.4187], ["O", 0.3151, 0.6992, 0.2444], ["O", 0.7618, 0.4315, 0.1013], ["O", 0.7611, 0.1956, 0.6089], ["O", 0.6926, 0.0025, 0.1099], ["Al", 0.6446, 0.6073, 0.5997], ["O", 0.2923, 0.5322, 0.538], ["O", 0.9, 0.4156, 0.5398], ["O", 0.0186, 0.4884, 0.7345], ["N", 0.6791, 0.6107, 0.2201], ["N", 0.1479, 0.1818, 0.3602], ["O", 0.7262, 0.3569, 0.3469], ["Al", 0.1782, 0.0241, 0.7606], ["O", 0.5065, 0.6878, 0.5474], ["N", 0.4328, 0.0471, 0.057], ["O", 0.709, 0.3465, 0.8696], ["Al", 0.8979, 0.2777, 0.6028], ["Al", 0.3657, 0.065, 0.2277], ["O", 0.0989, 0.8664, 0.0751], ["O", 0.7952, 0.5734, 0.6566], ["Al", 0.6614, 0.7828, 0.8379], ["O", 0.2669, 0.4147, 0.3201], ["O", 0.8877, 0.3038, 0.7539], ["N", 0.983, 0.1674, 0.5419], ["O", 0.42, 0.2151, 0.8856], ["Ge", 0.4842, 0.5889, 0.844], ["Al", 0.9308, 0.8633, 0.3485], ["Al", 0.2793, 0.4067, 0.6256], ["O", 0.2587, 0.8945, 0.7333], ["Al", 0.9984, 0.6295, 0.3498], ["Al", 0.628, 0.4804, 0.3073], ["Al", 0.5296, 0.8713, 0.2679], ["Al", 0.8427, 0.0297, 0.119], ["O", 0.787, 0.0855, 0.8328], ["O", 0.8694, 0.7214, 0.3602], ["N", 0.9214, 0.6453, 0.0932], ["Al", 0.6579, 0.1105, 0.5157], ["Al", 0.1192, 0.0495, 0.2758], ["O", 0.9271, 0.0095, 0.9887], ["N", 0.845, 0.1922, 0.1593], ["Al", 0.2908, 0.815, 0.3568], ["N", 0.5033, 0.7984, 0.1296], ["N", 0.623, 0.6308, 0.7791], ["O", 0.078, 0.4734, 0.9409], ["Ge", 0.8308, 0.5457, 0.1782], ["O", 0.376, 0.1977, 0.3255], ["Al", 0.9958, 0.2401, 0.1145], ["Ge", 0.0229, 0.7873, 0.787], ["O", 0.8417, 0.5204, 0.8764], ["O", 0.4782, 0.4292, 0.8635], ["O", 0.7729, 0.8614, 0.7521], ["Al", 0.9517, 0.4066, 0.8651], ["O", 0.621, 0.4438, 0.6472], ["O", 0.7066, 0.749, 0.544], ["Al", 0.0975, 0.7383, 0.5294], ["Ge", 0.9636, 0.7988, 0.0728], ["Ge", 0.5774, 0.1009, 0.1189], ["O", 0.5936, 0.2206, 0.7459], ["N", 0.9167, 0.7915, 0.9102], ["O", 0.4363, 0.8469, 0.3927], ["O", 0.0524, 0.5827, 0.5059], ["O", 0.2784, 0.1731, 0.1461], ["N", 0.973, 0.7424, 0.6395]]}, "structure_after_r2scan": {"lattice_angstrom": [[11.762, -0.017, -0.098], [-0.017, 11.149, 0.137], [-0.098, 0.137, 11.423]], "sites_fractional": [["O", 0.2744, 0.3254, 0.9691], ["O", 0.2449, 0.4369, 0.7633], ["O", 0.9271, 0.3037, 0.9861], ["O", 0.2506, 0.7587, 0.506], ["Al", 0.5431, 0.3114, 0.6281], ["Ge", 0.2394, 0.2684, 0.2691], ["Al", 0.7466, 0.2189, 0.2793], ["Al", 0.6094, 0.6826, 0.085], ["O", 0.5618, 0.2328, 0.4935], ["O", 0.8661, 0.9181, 0.4942], ["Al", 0.171, 0.4858, 0.4401], ["Ge", 0.2849, 0.7758, 0.8242], ["Ge", 0.7491, 0.2117, 0.7706], ["O", 0.2702, 0.5462, 0.0889], ["O", 0.9898, 0.0094, 0.3463], ["O", 0.2518, 0.9582, 0.2851], ["O", 0.6925, 0.5523, 0.4405], ["Al", 0.8779, 0.9567, 0.8496], ["Al", 0.826, 0.8176, 0.6097], ["Al", 0.3513, 0.3459, 0.8359], ["O", 0.0645, 0.1023, 0.1416], ["Al", 0.254, 0.5576, 0.2389], ["Al", 0.5573, 0.2777, 0.8878], ["Al", 0.9024, 0.0669, 0.4561], ["N", 0.1891, 0.0787, 0.917], ["Al", 0.5696, 0.8333, 0.4936], ["Al", 0.7245, 0.4945, 0.7765], ["Al", 0.0864, 0.0135, 0.015], ["N", 0.3298, 0.805, 0.9719], ["O", 0.1314, 0.5773, 0.3137], ["O", 0.166, 0.352, 0.533], ["N", 0.1494, 0.6954, 0.8094], ["O", 0.8883, 0.8867, 0.1885], ["Al", 0.9411, 0.5589, 0.6227], ["O", 0.7665, 0.1191, 0.4008], ["Ge", 0.1288, 0.1914, 0.519], ["O", 0.6019, 0.9745, 0.5461], ["O", 0.7112, 0.7207, 0.9767], ["Al", 0.3699, 0.6912, 0.0844], ["Ge", 0.4575, 0.8958, 0.9974], ["O", 0.0233, 0.9517, 0.7749], ["N", 0.9101, 0.4969, 0.3069], ["O", 0.1167, 0.3384, 0.1557], ["Al", 0.3635, 0.667, 0.5879], ["Al", 0.8461, 0.6527, 0.9533], ["Al", 0.1847, 0.42, 0.0398], ["Al", 0.138, 0.5344, 0.8088], ["O", 0.5531, 0.8801, 0.8812], ["Al", 0.7749, 0.2966, 0.0307], ["O", 0.643, 0.8253, 0.3504], ["O", 0.491, 0.6127, 0.0004], ["O", 0.3999, 0.3258, 0.6628], ["O", 0.6287, 0.2184, 0.0165], ["O", 0.1961, 0.129, 0.6435], ["O", 0.4961, 0.4216, 0.3202], ["O", 0.0595, 0.7845, 0.3833], ["N", 0.3751, 0.6627, 0.7533], ["O", 0.6005, 0.2114, 0.2368], ["Al", 0.7212, 0.6964, 0.3657], ["O", 0.5067, 0.0192, 0.2602], ["Al", 0.5062, 0.2688, 0.3479], ["Al", 0.3106, 0.1588, 0.985], ["Al", 0.817, 0.449, 0.42], ["O", 0.3165, 0.7005, 0.2447], ["O", 0.7594, 0.4349, 0.0963], ["O", 0.7635, 0.1902, 0.6125], ["O", 0.6903, 0.0006, 0.115], ["Al", 0.6457, 0.6057, 0.5994], ["O", 0.2922, 0.5338, 0.5337], ["O", 0.8955, 0.4165, 0.5432], ["O", 0.0172, 0.4842, 0.734], ["N", 0.6818, 0.6136, 0.2197], ["N", 0.1513, 0.1793, 0.3632], ["O", 0.7231, 0.3582, 0.3435], ["Al", 0.1746, 0.029, 0.7662], ["O", 0.5079, 0.6843, 0.5485], ["N", 0.4322, 0.0479, 0.0564], ["O", 0.7088, 0.3456, 0.869], ["Al", 0.8977, 0.2748, 0.6085], ["Al", 0.3649, 0.0643, 0.2284], ["O", 0.0986, 0.8659, 0.0826], ["O", 0.7966, 0.5753, 0.6579], ["Al", 0.6616, 0.7881, 0.8355], ["O", 0.2655, 0.4172, 0.3206], ["O", 0.8848, 0.3007, 0.7585], ["N", 0.9819, 0.1688, 0.541], ["O", 0.4198, 0.2109, 0.8815], ["Ge", 0.4894, 0.5919, 0.8411], ["Al", 0.9278, 0.864, 0.3506], ["Al", 0.2811, 0.4022, 0.6207], ["O", 0.2567, 0.9021, 0.7346], ["Al", 0.9951, 0.6277, 0.3501], ["Al", 0.6256, 0.4833, 0.3084], ["Al", 0.5261, 0.8662, 0.267], ["Al", 0.8376, 0.0282, 0.1175], ["O", 0.7862, 0.0826, 0.8426], ["O", 0.8667, 0.7186, 0.3649], ["N", 0.9199, 0.6443, 0.0964], ["Al", 0.6613, 0.1104, 0.5168], ["Al", 0.118, 0.0461, 0.2792], ["O", 0.9283, 0.0068, 0.9928], ["N", 0.8429, 0.1922, 0.1602], ["Al", 0.2955, 0.8148, 0.357], ["N", 0.5033, 0.7951, 0.1276], ["N", 0.6254, 0.6329, 0.778], ["O", 0.083, 0.468, 0.9377], ["Ge", 0.8278, 0.5445, 0.181], ["O", 0.3769, 0.1977, 0.326], ["Al", 0.9926, 0.2439, 0.1195], ["Ge", 0.0254, 0.7858, 0.7854], ["O", 0.8447, 0.5216, 0.8762], ["O", 0.4819, 0.428, 0.8596], ["O", 0.7762, 0.8611, 0.7522], ["Al", 0.953, 0.4068, 0.8658], ["O", 0.6242, 0.4428, 0.6478], ["O", 0.7054, 0.7498, 0.5438], ["Al", 0.0978, 0.7394, 0.5293], ["Ge", 0.9653, 0.7999, 0.0747], ["Ge", 0.5749, 0.099, 0.1204], ["O", 0.5953, 0.2158, 0.7459], ["N", 0.9245, 0.7904, 0.9094], ["O", 0.4377, 0.843, 0.3928], ["O", 0.0537, 0.5808, 0.5064], ["O", 0.2776, 0.1722, 0.1471], ["N", 0.9728, 0.7416, 0.6381]]}, "run_times": ["r²SCAN and HSE06 on the channel's crystal in our DFT code (4 atoms): 11 s on 16 vCPUs (Intel Xeon).", "melt, quench and vibrations of the glass with PET-MAD, 6 runs (125 atoms): 2,098 to 2,444 s each on 4 vCPUs (AMD EPYC).", "r²SCAN relaxation of the glass in our DFT code, 6 runs (125 atoms): 81 to 798 s each on 16 vCPUs (AMD EPYC, Intel Xeon).", "levels of the glass in our DFT code, once with HSE06 and twice with dielectric-dependent PBE0, 6 runs (125 atoms): 201 to 594 s each on 16 vCPUs (AMD EPYC, Intel Xeon).", "melt and quench of the insulator on the channel with PET-MAD, 10 runs (311 atoms): 897 to 3,128 s each on 16 vCPUs (AMD EPYC, Intel Xeon).", "r²SCAN relaxation of the stack in our DFT code, 10 runs (401 atoms): 257 to 1,066 s each on 16 vCPUs (AMD EPYC, Intel Xeon)."]}